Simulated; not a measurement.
{"formula": "Ba4Ti3O10", "space_group": "Fmm2", "property": "infrared spectrum", "method": {"name": "r²SCAN, from the harmonic vibrations at Γ and the Born charges", "program": "dft", "known_error": "In our tests of r²SCAN on 200 measured infrared and Raman lines of 41 crystals, half of the frequencies were within 1.6% and nine in ten within 7%, soft ones worst, but no intensity was compared with a measurement."}, "notes": ["By symmetry, the optical modes are 9A2, seen in Raman spectra alone; and 15A1 + 10B1 + 14B2, seen in both Raman and infrared spectra.", "The lines are at their harmonic, transverse frequencies. Stability away from Γ wasn't calculated. Only some are described one by one, mostly the strongest. Intensities are areas, averaged over directions and for a mole of the formula as it's written. A relative one has the largest as 100. Brackets give the direction of the field that is absorbed. Only the main shares of the kinetic energy are given. A line with no motion named may still stretch bonds.", "The remaining notes are on the crystal's structure and ground state.", "The gap in r²SCAN is typically 20 to 30% too narrow, by our tests."], "structure": {"cell": {"a": 5.702, "b": 29.161, "c": 5.723}, "sites": [["Ba", "8c", 0, 0.0677, 0], ["Ba", "8c", 0, 0.2015, 0.0015], ["Ti", "4a", 0, 0, 0.4856], ["Ti", "8c", 0, 0.1374, 0.4878], ["O", "8c", 0, 0.068, 0.5159], ["O", "8c", 0, 0.2036, 0.5151], ["O", "8d", 0.244, 0, 0.2691], ["O", "16e", 0.2446, 0.1369, 0.2669]], "relaxed_in": "r²SCAN", "starting_structure": "a calculated one from the Materials Project"}, "values": {"infrared_active_lines": 39, "strongest_line_cm-1": 226, "its_intensity_km_per_mol": 4207, "total_intensity_km_per_mol": 24932, "highest_polar_longitudinal_frequency_cm-1": 675, "lines": [{"frequency_cm-1": 64, "symmetry": "B2 (∥ b)", "relative_intensity": 0, "raman_active": true, "kinetic_energy": "Ba 74%"}, {"frequency_cm-1": 165, "symmetry": "B1 (∥ a)", "relative_intensity": 42, "raman_active": true, "kinetic_energy": "O 52%, Ba 34%"}, {"frequency_cm-1": 226, "symmetry": "B1 (∥ a)", "relative_intensity": 100, "raman_active": true, "kinetic_energy": "Ti 56%, O 41%", "motion": "stretches Ti–O"}, {"frequency_cm-1": 239, "symmetry": "B2 (∥ b)", "relative_intensity": 38, "raman_active": true, "kinetic_energy": "Ti 55%, O 44%"}, {"frequency_cm-1": 256, "symmetry": "A1 (∥ c)", "relative_intensity": 41, "raman_active": true, "kinetic_energy": "O 67%, Ti 32%"}, {"frequency_cm-1": 267, "symmetry": "B1 (∥ a)", "relative_intensity": 52, "raman_active": true, "kinetic_energy": "O 68%, Ti 32%", "motion": "stretches Ti–O"}, {"frequency_cm-1": 285, "symmetry": "B2 (∥ b)", "relative_intensity": 74, "raman_active": true, "kinetic_energy": "O 63%, Ti 35%", "motion": "stretches Ti–O"}, {"frequency_cm-1": 293, "symmetry": "A1 (∥ c)", "relative_intensity": 60, "raman_active": true, "kinetic_energy": "O 74%, Ti 25%", "motion": "stretches Ti–O"}, {"frequency_cm-1": 302, "symmetry": "B2 (∥ b)", "relative_intensity": 34, "raman_active": true, "kinetic_energy": "O 65%, Ti 31%", "motion": "stretches Ti–O"}, {"frequency_cm-1": 652, "symmetry": "A1 (∥ c)", "relative_intensity": 0, "raman_active": true, "kinetic_energy": "O 89%", "motion": "stretches Ti–O"}], "all_absorbing_lines_cm-1": [64, 82, 82, 104, 108, 117, 149, 165, 168, 170, 179, 184, 186, 212, 226, 239, 256, 260, 267, 274, 285, 293, 299, 302, 309, 316, 329, 329, 451, 457, 462, 479, 495, 496, 515, 525, 595, 636, 652], "their_relative_intensities": [0, 0, 0, 0, 0, 8, 1, 42, 24, 0, 22, 1, 0, 4, 100, 38, 41, 18, 52, 0, 74, 60, 1, 34, 13, 12, 1, 0, 2, 0, 1, 18, 1, 1, 0, 21, 0, 0, 0]}, "ground_state": {"method": "r²SCAN", "program": "dft", "energy_above_hull_meV_per_atom": 3, "magnetic_order": "none"}, "notes_on_the_results": {"notes": ["The Born charges, as means over directions and each element's atoms, are 2.75 for Ba, 5.86 for Ti and −2.86 for O."]}, "run_times": {"this_property": ["r²SCAN DFPT Γ-point phonons, permittivity and Born charges with their ground state (17 atoms, 60 k-points, 144-point k-mesh for the field's response in a reduced basis): 19 min on 16 vCPUs (Intel Xeon)."]}}